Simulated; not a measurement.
{"material": "amorphous Ta₀.₆Ge₀.₄O₂.₃ on GaN", "family": "amorphous insulators on GaN and silicon carbide", "design": {"channel": "GaN", "host": "Ta", "guest": "Ge", "share": 0.4, "nitrogen": 0}, "what": "one periodic stack of amorphous Ta₀.₆Ge₀.₄O₂.₃ and GaN(0001), with two interfaces", "formula": "Ga120Ta20Ge13H18N120O85", "method": "Quenched from the melt with the learned potential PET-MAD, and partly relaxed in r²SCAN with the channel's inner planes held. The barriers use this stack's line-up, HSE06 edges for the channel, and dielectric-dependent PBE0 edges for the vibrating glass. The channel is two mirrored halves, whose backs are capped with hydrogen and face each other across a gap.", "check_against_measurements": {"summary": "Barriers for holes were compared with 18 photoemission values from three groups, mostly of simple oxides on GaN. A change of insulator within one group's values was 0.63 eV off, against 1.03 eV for predicting no change, but among the metal oxides alone it was hardly better than predicting no change. Barriers for electrons failed the same check (1.6 eV off, no better than no change), and oxynitrides, the interface's own dipole and the other properties are unchecked.", "properties": {"barrier for holes": {"bar": "missed, with an error in a change of 0.63 eV, where 0.5 was allowed and predicting no change gives 1.03", "least_change_taken_as_resolved": "0.65 eV"}}, "failed": {"barrier for electrons": "an error in a change of 1.63 eV, against a bar of 0.50 and 1.60 for predicting no change"}}, "known_limit": "Against 12 measured cases on GaN and SiC, ten of this method's conduction edges were within about 0.8 eV, as often high as low. MgO's was about 3 eV too low, and that of an oxide of Al and Ti 1.5 eV too high. So a change in the barrier for electrons between insulators was no better than predicting none.", "caveats": ["By our own rule, a cell is partly crystallised if its cations' strongest Bragg peak is over half a perfect crystal's. Glassy ones have 0.15 to 0.4 of it, and some lie between.", "The hybrid's gaps of these glasses can miss those of real films by about 2 eV either way. Silica's is 9.9 eV against a measured 8.9 (Afanas'ev and Stesmans, 2000), and MgO's barriers on GaN are 2.3 eV for holes and 0.1 for electrons, against a measured 1.2 and 2.8 (Supardan and colleagues, 2019)."], "against_photoemission": "This very pair wasn't compared. In the check's Ta₂O₅ on GaN, the insulator's conduction edge over the channel's valence edge is 0.78 eV above one group's measured value, and the barrier for holes is 0.44 eV above one group's measured value. This design may miss by another amount.", "quench_ps": 13.8, "partly_crystallised": false, "strongest_bragg_peak_of_the_cations": 0.29, "barriers_ev": {"electrons": 1.582, "holes": 1.522}, "r2scan_gap_at_one_k_point_ev": 2.289, "largest_force_left_ev_angstrom": 0.087, "structure_from_learned_potential": {"lattice_angstrom": [[9.567, 5.524, 0.0], [-9.567, 5.524, 0.0], [0.0, 0.0, 47.259]], "sites_fractional": [["Ga", 0.0071, 0.5075, 0.5973], ["Ga", 0.1682, 0.837, 0.593], ["Ga", 0.0048, 0.9996, 0.5928], ["Ga", 0.1701, 0.3354, 0.5931], ["Ga", 0.3345, 0.6668, 0.5936], ["Ga", 0.3379, 0.1699, 0.5921], ["Ga", 0.5009, 0.5011, 0.5928], ["Ga", 0.6712, 0.8331, 0.5936], ["Ga", 0.501, 0.9939, 0.5918], ["Ga", 0.6656, 0.3234, 0.596], ["Ga", 0.8328, 0.6617, 0.5934], ["Ga", 0.8383, 0.17, 0.5912], ["N", 0.1682, 0.6705, 0.5804], ["N", 0.3366, 0.0017, 0.5795], ["N", 0.1688, 0.1669, 0.5795], ["N", 0.3349, 0.5021, 0.5791], ["N", 0.5035, 0.8283, 0.5796], ["N", 0.5065, 0.3348, 0.5805], ["N", 0.6693, 0.6662, 0.5802], ["N", 0.8383, 0.001, 0.5795], ["N", 0.6681, 0.163, 0.5794], ["N", 0.8334, 0.4919, 0.5818], ["N", 0.9979, 0.8306, 0.5797], ["N", 0.0049, 0.341, 0.5809], ["Ga", 0.1662, 0.6665, 0.5392], ["Ga", 0.3336, 1.0, 0.5385], ["Ga", 0.1667, 0.1669, 0.5385], ["Ga", 0.3336, 0.5007, 0.5386], ["Ga", 0.5004, 0.8321, 0.5386], ["Ga", 0.5018, 0.3338, 0.539], ["Ga", 0.6671, 0.6668, 0.5389], ["Ga", 0.8339, 0.9998, 0.5385], ["Ga", 0.6667, 0.1669, 0.5385], ["Ga", 0.8335, 0.4978, 0.5399], ["Ga", 0.9994, 0.8328, 0.5386], ["Ga", 0.0014, 0.3358, 0.5393], ["N", 0.0, 0.5, 0.5252], ["N", 0.1667, 0.8333, 0.5252], ["N", 0.0, 0.0, 0.5252], ["N", 0.1667, 0.3333, 0.5252], ["N", 0.3333, 0.6667, 0.5252], ["N", 0.3333, 0.1667, 0.5252], ["N", 0.5, 0.5, 0.5252], ["N", 0.6667, 0.8333, 0.5252], ["N", 0.5, 0.0, 0.5252], ["N", 0.6667, 0.3333, 0.5252], ["N", 0.8333, 0.6667, 0.5252], ["N", 0.8333, 0.1667, 0.5252], ["Ga", 0.0, 0.5, 0.4838], ["Ga", 0.1667, 0.8333, 0.4838], ["Ga", 0.0, 0.0, 0.4838], ["Ga", 0.1667, 0.3333, 0.4838], ["Ga", 0.3333, 0.6667, 0.4838], ["Ga", 0.3333, 0.1667, 0.4838], ["Ga", 0.5, 0.5, 0.4838], ["Ga", 0.6667, 0.8333, 0.4838], ["Ga", 0.5, 0.0, 0.4838], ["Ga", 0.6667, 0.3333, 0.4838], ["Ga", 0.8333, 0.6667, 0.4838], ["Ga", 0.8333, 0.1667, 0.4838], ["N", 0.1667, 0.6667, 0.4702], ["N", 0.3333, 1.0, 0.4702], ["N", 0.1667, 0.1667, 0.4702], ["N", 0.3333, 0.5, 0.4702], ["N", 0.5, 0.8333, 0.4702], ["N", 0.5, 0.3333, 0.4702], ["N", 0.6667, 0.6667, 0.4702], ["N", 0.8333, 1.0, 0.4702], ["N", 0.6667, 0.1667, 0.4702], ["N", 0.8333, 0.5, 0.4702], ["N", 0.0, 0.8333, 0.4702], ["N", 1.0, 0.3333, 0.4702], ["Ga", 0.1667, 0.6667, 0.4288], ["Ga", 0.3333, 1.0, 0.4288], ["Ga", 0.1667, 0.1667, 0.4288], ["Ga", 0.3333, 0.5, 0.4288], ["Ga", 0.5, 0.8333, 0.4288], ["Ga", 0.5, 0.3333, 0.4288], ["Ga", 0.6667, 0.6667, 0.4288], ["Ga", 0.8333, 1.0, 0.4288], ["Ga", 0.6667, 0.1667, 0.4288], ["Ga", 0.8333, 0.5, 0.4288], ["Ga", 0.0, 0.8333, 0.4288], ["Ga", 1.0, 0.3333, 0.4288], ["N", 0.0, 0.5, 0.4153], ["N", 0.1667, 0.8333, 0.4153], ["N", 0.0, 0.0, 0.4153], ["N", 0.1667, 0.3333, 0.4153], ["N", 0.3333, 0.6667, 0.4153], ["N", 0.3333, 0.1667, 0.4153], ["N", 0.5, 0.5, 0.4153], ["N", 0.6667, 0.8333, 0.4153], ["N", 0.5, 0.0, 0.4153], ["N", 0.6667, 0.3333, 0.4153], ["N", 0.8333, 0.6667, 0.4153], ["N", 0.8333, 0.1667, 0.4153], ["Ga", 0.0, 0.5, 0.3739], ["Ga", 0.1667, 0.8333, 0.3739], ["Ga", 0.0, 0.0, 0.3739], ["Ga", 0.1667, 0.3333, 0.3739], ["Ga", 0.3333, 0.6667, 0.3739], ["Ga", 0.3333, 0.1667, 0.3739], ["Ga", 0.5, 0.5, 0.3739], ["Ga", 0.6667, 0.8333, 0.3739], ["Ga", 0.5, 0.0, 0.3739], ["Ga", 0.6667, 0.3333, 0.3739], ["Ga", 0.8333, 0.6667, 0.3739], ["Ga", 0.8333, 0.1667, 0.3739], ["N", 0.1667, 0.6667, 0.3603], ["N", 0.3333, 1.0, 0.3603], ["N", 0.1667, 0.1667, 0.3603], ["N", 0.3333, 0.5, 0.3603], ["N", 0.5, 0.8333, 0.3603], ["N", 0.5, 0.3333, 0.3603], ["N", 0.6667, 0.6667, 0.3603], ["N", 0.8333, 1.0, 0.3603], ["N", 0.6667, 0.1667, 0.3603], ["N", 0.8333, 0.5, 0.3603], ["N", 0.0, 0.8333, 0.3603], ["N", 1.0, 0.3333, 0.3603], ["H", 0.3333, 1.0, 0.3387], ["H", 0.1667, 0.1667, 0.3387], ["H", 0.3333, 0.5, 0.3387], ["H", 0.5, 0.8333, 0.3387], ["H", 0.6667, 0.6667, 0.3387], ["H", 0.6667, 0.1667, 0.3387], ["H", 0.8333, 0.5, 0.3387], ["H", 0.0, 0.8333, 0.3387], ["H", 1.0, 0.3333, 0.3387], ["Ga", 0.9961, 0.5025, 0.0011], ["Ga", 0.1573, 0.8376, 0.9978], ["Ga", 0.9952, 0.0033, 0.0027], ["Ga", 0.1618, 0.3384, 0.9997], ["Ga", 0.3299, 0.6704, 0.0015], ["Ga", 0.3361, 0.1677, 0.0009], ["Ga", 0.4955, 0.5027, 0.9975], ["Ga", 0.6645, 0.8333, 0.0043], ["Ga", 0.4907, 0.997, 0.9991], ["Ga", 0.6629, 0.3376, 0.0001], ["Ga", 0.8312, 0.6706, 0.0035], ["Ga", 0.8281, 0.1696, 0.9987], ["N", 0.163, 0.6724, 0.0131], ["N", 0.3261, 0.9956, 0.0139], ["N", 0.1688, 0.173, 0.0126], ["N", 0.3311, 0.5029, 0.0132], ["N", 0.496, 0.8341, 0.015], ["N", 0.4986, 0.3396, 0.0134], ["N", 0.661, 0.6631, 0.0147], ["N", 0.8279, 0.0053, 0.0145], ["N", 0.6584, 0.167, 0.0121], ["N", 0.8295, 0.4999, 0.0141], ["N", 0.9965, 0.8368, 0.0152], ["N", 0.9929, 0.3334, 0.014], ["Ga", 0.1663, 0.6682, 0.0546], ["Ga", 0.3322, 0.9984, 0.0547], ["Ga", 0.1679, 0.1684, 0.0546], ["Ga", 0.3339, 0.5004, 0.0545], ["Ga", 0.4987, 0.8335, 0.0555], ["Ga", 0.5002, 0.3348, 0.0546], ["Ga", 0.665, 0.6647, 0.0555], ["Ga", 0.8328, 0.0015, 0.0555], ["Ga", 0.6654, 0.1663, 0.0541], ["Ga", 0.8329, 0.4992, 0.0553], ["Ga", 0.0009, 0.8339, 0.0556], ["Ga", 0.999, 0.333, 0.0549], ["N", 0.0, 0.5, 0.0685], ["N", 0.1667, 0.8333, 0.0685], ["N", 0.0, 0.0, 0.0685], ["N", 0.1667, 0.3333, 0.0685], ["N", 0.3333, 0.6667, 0.0685], ["N", 0.3333, 0.1667, 0.0685], ["N", 0.5, 0.5, 0.0685], ["N", 0.6667, 0.8333, 0.0685], ["N", 0.5, 0.0, 0.0685], ["N", 0.6667, 0.3333, 0.0685], ["N", 0.8333, 0.6667, 0.0685], ["N", 0.8333, 0.1667, 0.0685], ["Ga", 0.0, 0.5, 0.1099], ["Ga", 0.1667, 0.8333, 0.1099], ["Ga", 0.0, 0.0, 0.1099], ["Ga", 0.1667, 0.3333, 0.1099], ["Ga", 0.3333, 0.6667, 0.1099], ["Ga", 0.3333, 0.1667, 0.1099], ["Ga", 0.5, 0.5, 0.1099], ["Ga", 0.6667, 0.8333, 0.1099], ["Ga", 0.5, 0.0, 0.1099], ["Ga", 0.6667, 0.3333, 0.1099], ["Ga", 0.8333, 0.6667, 0.1099], ["Ga", 0.8333, 0.1667, 0.1099], ["N", 0.1667, 0.6667, 0.1235], ["N", 0.3333, 1.0, 0.1235], ["N", 0.1667, 0.1667, 0.1235], ["N", 0.3333, 0.5, 0.1235], ["N", 0.5, 0.8333, 0.1235], ["N", 0.5, 0.3333, 0.1235], ["N", 0.6667, 0.6667, 0.1235], ["N", 0.8333, 1.0, 0.1235], ["N", 0.6667, 0.1667, 0.1235], ["N", 0.8333, 0.5, 0.1235], ["N", 0.0, 0.8333, 0.1235], ["N", 1.0, 0.3333, 0.1235], ["Ga", 0.1667, 0.6667, 0.1649], ["Ga", 0.3333, 1.0, 0.1649], ["Ga", 0.1667, 0.1667, 0.1649], ["Ga", 0.3333, 0.5, 0.1649], ["Ga", 0.5, 0.8333, 0.1649], ["Ga", 0.5, 0.3333, 0.1649], ["Ga", 0.6667, 0.6667, 0.1649], ["Ga", 0.8333, 1.0, 0.1649], ["Ga", 0.6667, 0.1667, 0.1649], ["Ga", 0.8333, 0.5, 0.1649], ["Ga", 0.0, 0.8333, 0.1649], ["Ga", 1.0, 0.3333, 0.1649], ["N", 0.0, 0.5, 0.1784], ["N", 0.1667, 0.8333, 0.1784], ["N", 0.0, 0.0, 0.1784], ["N", 0.1667, 0.3333, 0.1784], ["N", 0.3333, 0.6667, 0.1784], ["N", 0.3333, 0.1667, 0.1784], ["N", 0.5, 0.5, 0.1784], ["N", 0.6667, 0.8333, 0.1784], ["N", 0.5, 0.0, 0.1784], ["N", 0.6667, 0.3333, 0.1784], ["N", 0.8333, 0.6667, 0.1784], ["N", 0.8333, 0.1667, 0.1784], ["Ga", 0.0, 0.5, 0.2198], ["Ga", 0.1667, 0.8333, 0.2198], ["Ga", 0.0, 0.0, 0.2198], ["Ga", 0.1667, 0.3333, 0.2198], ["Ga", 0.3333, 0.6667, 0.2198], ["Ga", 0.3333, 0.1667, 0.2198], ["Ga", 0.5, 0.5, 0.2198], ["Ga", 0.6667, 0.8333, 0.2198], ["Ga", 0.5, 0.0, 0.2198], ["Ga", 0.6667, 0.3333, 0.2198], ["Ga", 0.8333, 0.6667, 0.2198], ["Ga", 0.8333, 0.1667, 0.2198], ["N", 0.1667, 0.6667, 0.2334], ["N", 0.3333, 1.0, 0.2334], ["N", 0.1667, 0.1667, 0.2334], ["N", 0.3333, 0.5, 0.2334], ["N", 0.5, 0.8333, 0.2334], ["N", 0.5, 0.3333, 0.2334], ["N", 0.6667, 0.6667, 0.2334], ["N", 0.8333, 1.0, 0.2334], ["N", 0.6667, 0.1667, 0.2334], ["N", 0.8333, 0.5, 0.2334], ["N", 0.0, 0.8333, 0.2334], ["N", 1.0, 0.3333, 0.2334], ["H", 0.3333, 1.0, 0.255], ["H", 0.1667, 0.1667, 0.255], ["H", 0.3333, 0.5, 0.255], ["H", 0.5, 0.8333, 0.255], ["H", 0.6667, 0.6667, 0.255], ["H", 0.6667, 0.1667, 0.255], ["H", 0.8333, 0.5, 0.255], ["H", 0.0, 0.8333, 0.255], ["H", 1.0, 0.3333, 0.255], ["O", 0.0017, 0.4507, 0.7454], ["Ta", 0.9721, 0.9476, 0.7715], ["O", 0.8866, 0.7371, 0.6836], ["O", 0.3123, 0.6728, 0.6319], ["O", 0.9715, 0.0019, 0.9651], ["O", 0.5848, 0.1459, 0.9239], ["O", 0.1111, 0.7199, 0.679], ["Ta", 0.7673, 0.1831, 0.922], ["O", 0.4976, 0.9681, 0.6298], ["Ta", 0.7693, 0.0173, 0.7142], ["O", 0.3635, 0.0186, 0.7307], ["O", 0.8216, 0.9567, 0.8678], ["Ge", 0.052, 0.9397, 0.9428], ["O", 0.2428, 0.5981, 0.847], ["O", 0.6755, 0.5586, 0.9166], ["O", 0.2751, 0.5377, 0.7696], ["O", 0.6395, 0.9562, 0.7441], ["Ta", 0.5255, 0.8153, 0.9423], ["O", 0.2003, 0.1948, 0.6734], ["Ta", 0.8105, 0.5476, 0.9363], ["O", 0.3311, 0.1818, 0.6314], ["O", 0.2587, 0.3837, 0.8266], ["O", 0.913, 0.7951, 0.744], ["Ge", 0.516, 0.8963, 0.8252], ["O", 0.196, 0.7448, 0.7399], ["Ta", 0.1213, 0.135, 0.7132], ["O", 0.4865, 0.8249, 0.7911], ["O", 0.913, 0.8624, 0.9163], ["O", 0.8575, 0.1646, 0.6302], ["O", 0.6927, 0.9586, 0.9201], ["O", 0.2152, 0.0868, 0.8368], ["Ge", 0.9954, 0.5219, 0.896], ["O", 0.9387, 0.0608, 0.6861], ["O", 0.7902, 0.4559, 0.6831], ["O", 0.7802, 0.8793, 0.7839], ["O", 0.3185, 0.2379, 0.7197], ["O", 0.8098, 0.1834, 0.9601], ["O", 0.4891, 0.3791, 0.6792], ["O", 0.2642, 0.3759, 0.9166], ["O", 0.6707, 0.3702, 0.9591], ["O", 0.4808, 0.4952, 0.6308], ["Ta", 0.3759, 0.1831, 0.7535], ["Ge", 0.8463, 0.9644, 0.9043], ["O", 0.4634, 0.3083, 0.9133], ["O", 0.0322, 0.551, 0.6366], ["O", 0.347, 0.7768, 0.6902], ["Ta", 0.147, 0.5951, 0.764], ["O", 0.3642, 0.0165, 0.671], ["Ge", 0.1545, 0.5193, 0.9482], ["O", 0.3186, 0.6639, 0.9607], ["O", 0.1805, 0.0871, 0.9241], ["O", 0.1511, 0.0614, 0.7496], ["O", 0.9719, 0.503, 0.8599], ["O", 0.0461, 0.106, 0.7978], ["Ge", 0.4267, 0.5185, 0.7758], ["Ta", 0.2603, 0.8774, 0.7056], ["O", 0.0138, 0.0141, 0.6337], ["O", 0.1383, 0.3675, 0.9624], ["Ta", 0.6124, 0.3725, 0.704], ["Ta", 0.3394, 0.3877, 0.6564], ["O", 0.6331, 0.7856, 0.9663], ["Ge", 0.805, 0.0963, 0.8525], ["O", 0.4964, 0.5792, 0.8097], ["O", 0.5458, 0.6586, 0.7547], ["O", 0.7157, 0.8548, 0.6321], ["O", 0.1329, 0.8592, 0.9595], ["O", 0.4756, 0.4861, 0.9583], ["O", 0.0553, 0.4675, 0.6862], ["Ge", 0.7999, 0.7265, 0.7152], ["O", 0.1309, 0.1919, 0.8727], ["O", 0.6923, 0.0276, 0.6745], ["O", 0.3826, 0.3469, 0.7725], ["O", 0.8483, 0.3866, 0.9158], ["O", 0.0087, 0.5295, 0.9619], ["O", 0.1916, 0.3476, 0.6311], ["O", 0.9648, 0.6485, 0.9109], ["O", 0.6806, 0.0453, 0.8262], ["O", 0.1399, 0.9627, 0.6948], ["O", 0.1242, 0.7859, 0.8417], ["Ge", 0.6165, 0.8281, 0.7692], ["O", 0.96, 0.2194, 0.8374], ["O", 0.3955, 0.145, 0.966], ["O", 0.1229, 0.3044, 0.7208], ["O", 0.6851, 0.552, 0.7218], ["O", 0.767, 0.1675, 0.8814], ["Ta", 0.22, 0.6207, 0.666], ["O", 0.5142, 0.7716, 0.8484], ["Ta", 0.5734, 0.1032, 0.6583], ["Ta", 0.8499, 0.0171, 0.6493], ["O", 0.8329, 0.632, 0.6313], ["O", 0.4569, 0.5089, 0.8742], ["O", 0.9554, 0.1453, 0.9156], ["O", 0.9298, 0.0467, 0.7377], ["O", 0.8347, 0.2154, 0.7158], ["Ta", 0.2316, 0.9545, 0.8174], ["O", 0.4867, 0.939, 0.9619], ["O", 0.5958, 0.1978, 0.6934], ["O", 0.5628, 0.291, 0.7422], ["O", 0.1439, 0.5308, 0.911], ["O", 0.4693, 0.6683, 0.9161], ["Ta", 0.4013, 0.5715, 0.8438], ["O", 0.3898, 0.9409, 0.8313], ["O", 0.0673, 0.8749, 0.7934], ["O", 0.7197, 0.8251, 0.708], ["O", 0.3457, 0.0728, 0.7871], ["O", 0.1576, 0.8809, 0.6303], ["O", 0.6423, 0.2564, 0.6341], ["Ge", 0.1067, 0.6245, 0.8374], ["Ta", 0.1236, 0.2034, 0.8325], ["Ta", 0.9192, 0.6085, 0.6624], ["O", 0.8401, 0.6693, 0.9647], ["Ge", 0.5108, 0.2375, 0.94], ["O", 0.0796, 0.5964, 0.8002], ["Ta", 0.2046, 0.0312, 0.6544], ["Ge", 0.1411, 0.2063, 0.9087], ["O", 0.3142, 0.5184, 0.677], ["Ta", 0.4639, 0.4862, 0.9179], ["Ge", 0.0004, 0.3564, 0.7144]]}, "structure_after_r2scan": {"lattice_angstrom": [[9.567, 5.524, 0.0], [-9.567, 5.524, 0.0], [0.0, 0.0, 47.259]], "sites_fractional": [["Ga", 0.0077, 0.5059, 0.5971], ["Ga", 0.1683, 0.8352, 0.593], ["Ga", 0.0055, 0.9987, 0.5931], ["Ga", 0.1712, 0.3342, 0.5934], ["Ga", 0.3354, 0.6655, 0.5932], ["Ga", 0.3383, 0.1684, 0.5919], ["Ga", 0.5017, 0.4993, 0.5927], ["Ga", 0.6721, 0.8319, 0.5935], ["Ga", 0.5024, 0.9926, 0.5918], ["Ga", 0.666, 0.3214, 0.5959], ["Ga", 0.8337, 0.6607, 0.5935], ["Ga", 0.839, 0.168, 0.5914], ["N", 0.169, 0.6694, 0.5803], ["N", 0.3375, 0.0002, 0.5797], ["N", 0.1695, 0.166, 0.5795], ["N", 0.3357, 0.5005, 0.5791], ["N", 0.5044, 0.827, 0.5794], ["N", 0.5072, 0.333, 0.5804], ["N", 0.6701, 0.6648, 0.5802], ["N", 0.8392, 1.0, 0.5794], ["N", 0.6693, 0.1617, 0.5793], ["N", 0.8338, 0.4908, 0.5818], ["N", 0.9986, 0.8298, 0.5798], ["N", 0.0056, 0.3393, 0.581], ["Ga", 0.1664, 0.6666, 0.5391], ["Ga", 0.3336, 0.9999, 0.5385], ["Ga", 0.1666, 0.1667, 0.5385], ["Ga", 0.3336, 0.5003, 0.5386], ["Ga", 0.5006, 0.8319, 0.5385], ["Ga", 0.5019, 0.3336, 0.539], ["Ga", 0.6673, 0.6667, 0.5389], ["Ga", 0.834, 0.9997, 0.5385], ["Ga", 0.6669, 0.1667, 0.5385], ["Ga", 0.8335, 0.4978, 0.5399], ["Ga", 0.9994, 0.8328, 0.5387], ["Ga", 0.0015, 0.3356, 0.5393], ["N", 0.0, 0.5, 0.5252], ["N", 0.1667, 0.8333, 0.5252], ["N", 0.0, 0.0, 0.5252], ["N", 0.1667, 0.3333, 0.5252], ["N", 0.3333, 0.6667, 0.5252], ["N", 0.3333, 0.1667, 0.5252], ["N", 0.5, 0.5, 0.5252], ["N", 0.6667, 0.8333, 0.5252], ["N", 0.5, 0.0, 0.5252], ["N", 0.6667, 0.3333, 0.5252], ["N", 0.8333, 0.6667, 0.5252], ["N", 0.8333, 0.1667, 0.5252], ["Ga", 0.0, 0.5, 0.4838], ["Ga", 0.1667, 0.8333, 0.4838], ["Ga", 0.0, 0.0, 0.4838], ["Ga", 0.1667, 0.3333, 0.4838], ["Ga", 0.3333, 0.6667, 0.4838], ["Ga", 0.3333, 0.1667, 0.4838], ["Ga", 0.5, 0.5, 0.4838], ["Ga", 0.6667, 0.8333, 0.4838], ["Ga", 0.5, 0.0, 0.4838], ["Ga", 0.6667, 0.3333, 0.4838], ["Ga", 0.8333, 0.6667, 0.4838], ["Ga", 0.8333, 0.1667, 0.4838], ["N", 0.1667, 0.6667, 0.4702], ["N", 0.3333, 1.0, 0.4702], ["N", 0.1667, 0.1667, 0.4702], ["N", 0.3333, 0.5, 0.4702], ["N", 0.5, 0.8333, 0.4702], ["N", 0.5, 0.3333, 0.4702], ["N", 0.6667, 0.6667, 0.4702], ["N", 0.8333, 1.0, 0.4702], ["N", 0.6667, 0.1667, 0.4702], ["N", 0.8333, 0.5, 0.4702], ["N", 0.0, 0.8333, 0.4702], ["N", 1.0, 0.3333, 0.4702], ["Ga", 0.1667, 0.6667, 0.4288], ["Ga", 0.3333, 1.0, 0.4288], ["Ga", 0.1667, 0.1667, 0.4288], ["Ga", 0.3333, 0.5, 0.4288], ["Ga", 0.5, 0.8333, 0.4288], ["Ga", 0.5, 0.3333, 0.4288], ["Ga", 0.6667, 0.6667, 0.4288], ["Ga", 0.8333, 1.0, 0.4288], ["Ga", 0.6667, 0.1667, 0.4288], ["Ga", 0.8333, 0.5, 0.4288], ["Ga", 0.0, 0.8333, 0.4288], ["Ga", 1.0, 0.3333, 0.4288], ["N", 0.0, 0.5, 0.4153], ["N", 0.1667, 0.8333, 0.4153], ["N", 0.0, 0.0, 0.4153], ["N", 0.1667, 0.3333, 0.4153], ["N", 0.3333, 0.6667, 0.4153], ["N", 0.3333, 0.1667, 0.4153], ["N", 0.5, 0.5, 0.4153], ["N", 0.6667, 0.8333, 0.4153], ["N", 0.5, 0.0, 0.4153], ["N", 0.6667, 0.3333, 0.4153], ["N", 0.8333, 0.6667, 0.4153], ["N", 0.8333, 0.1667, 0.4153], ["Ga", 0.0, 0.5, 0.3739], ["Ga", 0.1667, 0.8333, 0.3739], ["Ga", 0.0, 0.0, 0.3739], ["Ga", 0.1667, 0.3333, 0.3739], ["Ga", 0.3333, 0.6667, 0.3739], ["Ga", 0.3333, 0.1667, 0.3739], ["Ga", 0.5, 0.5, 0.3739], ["Ga", 0.6667, 0.8333, 0.3739], ["Ga", 0.5, 0.0, 0.3739], ["Ga", 0.6667, 0.3333, 0.3739], ["Ga", 0.8333, 0.6667, 0.3739], ["Ga", 0.8333, 0.1667, 0.3739], ["N", 0.1667, 0.6667, 0.3603], ["N", 0.3333, 1.0, 0.3603], ["N", 0.1667, 0.1667, 0.3603], ["N", 0.3333, 0.5, 0.3603], ["N", 0.5, 0.8333, 0.3603], ["N", 0.5, 0.3333, 0.3603], ["N", 0.6667, 0.6667, 0.3603], ["N", 0.8333, 1.0, 0.3603], ["N", 0.6667, 0.1667, 0.3603], ["N", 0.8333, 0.5, 0.3603], ["N", 0.0, 0.8333, 0.3603], ["N", 1.0, 0.3333, 0.3603], ["H", 0.3333, 1.0, 0.3387], ["H", 0.1667, 0.1667, 0.3387], ["H", 0.3333, 0.5, 0.3387], ["H", 0.5, 0.8333, 0.3387], ["H", 0.6667, 0.6667, 0.3387], ["H", 0.6667, 0.1667, 0.3387], ["H", 0.8333, 0.5, 0.3387], ["H", 0.0, 0.8333, 0.3387], ["H", 1.0, 0.3333, 0.3387], ["Ga", 0.9967, 0.503, 0.0009], ["Ga", 0.1581, 0.8378, 0.9981], ["Ga", 0.9955, 0.0034, 0.0024], ["Ga", 0.1629, 0.3391, 0.9994], ["Ga", 0.331, 0.6713, 0.0013], ["Ga", 0.3376, 0.1677, 0.0007], ["Ga", 0.4956, 0.5022, 0.9976], ["Ga", 0.6647, 0.8333, 0.0039], ["Ga", 0.4918, 0.9978, 0.9987], ["Ga", 0.6637, 0.3375, 0.9999], ["Ga", 0.8317, 0.6708, 0.0031], ["Ga", 0.8288, 0.1699, 0.9985], ["N", 0.1637, 0.6727, 0.0131], ["N", 0.3271, 0.9958, 0.0139], ["N", 0.1698, 0.1732, 0.0122], ["N", 0.3318, 0.5036, 0.0132], ["N", 0.4969, 0.8346, 0.0148], ["N", 0.4998, 0.3397, 0.0134], ["N", 0.6616, 0.6635, 0.0145], ["N", 0.8283, 0.0054, 0.0143], ["N", 0.6597, 0.1676, 0.012], ["N", 0.8301, 0.5004, 0.014], ["N", 0.9969, 0.837, 0.0152], ["N", 0.9939, 0.3339, 0.0138], ["Ga", 0.1665, 0.6683, 0.0546], ["Ga", 0.3324, 0.9985, 0.0547], ["Ga", 0.1681, 0.1685, 0.0544], ["Ga", 0.3338, 0.5005, 0.0545], ["Ga", 0.4989, 0.8337, 0.0555], ["Ga", 0.5004, 0.3349, 0.0547], ["Ga", 0.6651, 0.6649, 0.0554], ["Ga", 0.8328, 0.0015, 0.0554], ["Ga", 0.6654, 0.1663, 0.0541], ["Ga", 0.8329, 0.4993, 0.0552], ["Ga", 0.0008, 0.8338, 0.0556], ["Ga", 0.9989, 0.333, 0.0548], ["N", 0.0, 0.5, 0.0685], ["N", 0.1667, 0.8333, 0.0685], ["N", 0.0, 0.0, 0.0685], ["N", 0.1667, 0.3333, 0.0685], ["N", 0.3333, 0.6667, 0.0685], ["N", 0.3333, 0.1667, 0.0685], ["N", 0.5, 0.5, 0.0685], ["N", 0.6667, 0.8333, 0.0685], ["N", 0.5, 0.0, 0.0685], ["N", 0.6667, 0.3333, 0.0685], ["N", 0.8333, 0.6667, 0.0685], ["N", 0.8333, 0.1667, 0.0685], ["Ga", 0.0, 0.5, 0.1099], ["Ga", 0.1667, 0.8333, 0.1099], ["Ga", 0.0, 0.0, 0.1099], ["Ga", 0.1667, 0.3333, 0.1099], ["Ga", 0.3333, 0.6667, 0.1099], ["Ga", 0.3333, 0.1667, 0.1099], ["Ga", 0.5, 0.5, 0.1099], ["Ga", 0.6667, 0.8333, 0.1099], ["Ga", 0.5, 0.0, 0.1099], ["Ga", 0.6667, 0.3333, 0.1099], ["Ga", 0.8333, 0.6667, 0.1099], ["Ga", 0.8333, 0.1667, 0.1099], ["N", 0.1667, 0.6667, 0.1235], ["N", 0.3333, 1.0, 0.1235], ["N", 0.1667, 0.1667, 0.1235], ["N", 0.3333, 0.5, 0.1235], ["N", 0.5, 0.8333, 0.1235], ["N", 0.5, 0.3333, 0.1235], ["N", 0.6667, 0.6667, 0.1235], ["N", 0.8333, 1.0, 0.1235], ["N", 0.6667, 0.1667, 0.1235], ["N", 0.8333, 0.5, 0.1235], ["N", 0.0, 0.8333, 0.1235], ["N", 1.0, 0.3333, 0.1235], ["Ga", 0.1667, 0.6667, 0.1649], ["Ga", 0.3333, 1.0, 0.1649], ["Ga", 0.1667, 0.1667, 0.1649], ["Ga", 0.3333, 0.5, 0.1649], ["Ga", 0.5, 0.8333, 0.1649], ["Ga", 0.5, 0.3333, 0.1649], ["Ga", 0.6667, 0.6667, 0.1649], ["Ga", 0.8333, 1.0, 0.1649], ["Ga", 0.6667, 0.1667, 0.1649], ["Ga", 0.8333, 0.5, 0.1649], ["Ga", 0.0, 0.8333, 0.1649], ["Ga", 1.0, 0.3333, 0.1649], ["N", 0.0, 0.5, 0.1784], ["N", 0.1667, 0.8333, 0.1784], ["N", 0.0, 0.0, 0.1784], ["N", 0.1667, 0.3333, 0.1784], ["N", 0.3333, 0.6667, 0.1784], ["N", 0.3333, 0.1667, 0.1784], ["N", 0.5, 0.5, 0.1784], ["N", 0.6667, 0.8333, 0.1784], ["N", 0.5, 0.0, 0.1784], ["N", 0.6667, 0.3333, 0.1784], ["N", 0.8333, 0.6667, 0.1784], ["N", 0.8333, 0.1667, 0.1784], ["Ga", 0.0, 0.5, 0.2198], ["Ga", 0.1667, 0.8333, 0.2198], ["Ga", 0.0, 0.0, 0.2198], ["Ga", 0.1667, 0.3333, 0.2198], ["Ga", 0.3333, 0.6667, 0.2198], ["Ga", 0.3333, 0.1667, 0.2198], ["Ga", 0.5, 0.5, 0.2198], ["Ga", 0.6667, 0.8333, 0.2198], ["Ga", 0.5, 0.0, 0.2198], ["Ga", 0.6667, 0.3333, 0.2198], ["Ga", 0.8333, 0.6667, 0.2198], ["Ga", 0.8333, 0.1667, 0.2198], ["N", 0.1667, 0.6667, 0.2334], ["N", 0.3333, 1.0, 0.2334], ["N", 0.1667, 0.1667, 0.2334], ["N", 0.3333, 0.5, 0.2334], ["N", 0.5, 0.8333, 0.2334], ["N", 0.5, 0.3333, 0.2334], ["N", 0.6667, 0.6667, 0.2334], ["N", 0.8333, 1.0, 0.2334], ["N", 0.6667, 0.1667, 0.2334], ["N", 0.8333, 0.5, 0.2334], ["N", 0.0, 0.8333, 0.2334], ["N", 1.0, 0.3333, 0.2334], ["H", 0.3333, 1.0, 0.255], ["H", 0.1667, 0.1667, 0.255], ["H", 0.3333, 0.5, 0.255], ["H", 0.5, 0.8333, 0.255], ["H", 0.6667, 0.6667, 0.255], ["H", 0.6667, 0.1667, 0.255], ["H", 0.8333, 0.5, 0.255], ["H", 0.0, 0.8333, 0.255], ["H", 1.0, 0.3333, 0.255], ["O", 0.0171, 0.4501, 0.7457], ["Ta", 0.9828, 0.9428, 0.7718], ["O", 0.8965, 0.736, 0.6844], ["O", 0.3163, 0.6673, 0.6316], ["O", 0.97, 0.9976, 0.9649], ["O", 0.5888, 0.1455, 0.9226], ["O", 0.1199, 0.7158, 0.6791], ["Ta", 0.7715, 0.1824, 0.9215], ["O", 0.5074, 0.9644, 0.6294], ["Ta", 0.7778, 0.0143, 0.7146], ["O", 0.3752, 0.0164, 0.7298], ["O", 0.8293, 0.957, 0.8673], ["Ge", 0.0537, 0.9376, 0.9429], ["O", 0.2575, 0.602, 0.8478], ["O", 0.6774, 0.5549, 0.9164], ["O", 0.2908, 0.5358, 0.7694], ["O", 0.6492, 0.952, 0.7448], ["Ta", 0.5289, 0.8175, 0.9416], ["O", 0.2043, 0.1903, 0.6737], ["Ta", 0.8147, 0.5473, 0.9361], ["O", 0.3331, 0.1787, 0.6312], ["O", 0.2673, 0.3846, 0.8272], ["O", 0.9187, 0.7891, 0.7447], ["Ge", 0.5286, 0.8947, 0.8254], ["O", 0.2097, 0.7419, 0.7396], ["Ta", 0.1279, 0.1293, 0.7137], ["O", 0.4974, 0.8195, 0.7916], ["O", 0.9176, 0.8609, 0.9158], ["O", 0.8576, 0.1588, 0.6304], ["O", 0.6963, 0.9579, 0.9191], ["O", 0.237, 0.0944, 0.8356], ["Ge", 0.9992, 0.521, 0.8957], ["O", 0.9445, 0.055, 0.6866], ["O", 0.7969, 0.4542, 0.6823], ["O", 0.792, 0.8779, 0.7848], ["O", 0.3266, 0.2316, 0.7198], ["O", 0.8131, 0.1832, 0.9597], ["O", 0.4944, 0.3731, 0.6787], ["O", 0.267, 0.375, 0.9151], ["O", 0.6756, 0.3688, 0.9585], ["O", 0.4827, 0.4895, 0.6306], ["Ta", 0.3872, 0.1788, 0.7533], ["Ge", 0.8512, 0.9637, 0.9038], ["O", 0.464, 0.3048, 0.9133], ["O", 0.035, 0.5476, 0.6363], ["O", 0.3582, 0.7768, 0.6893], ["Ta", 0.163, 0.5942, 0.7644], ["O", 0.3721, 0.0154, 0.67], ["Ge", 0.1575, 0.5216, 0.9481], ["O", 0.3202, 0.6675, 0.9606], ["O", 0.1844, 0.0867, 0.9251], ["O", 0.1596, 0.0555, 0.7499], ["O", 0.9821, 0.5023, 0.8594], ["O", 0.0557, 0.1026, 0.7984], ["Ge", 0.4403, 0.5146, 0.7763], ["Ta", 0.269, 0.872, 0.7057], ["O", 0.0178, 0.0128, 0.6337], ["O", 0.1438, 0.3701, 0.9619], ["Ta", 0.6195, 0.3685, 0.7033], ["Ta", 0.343, 0.3825, 0.6564], ["O", 0.635, 0.7873, 0.9658], ["Ge", 0.8159, 0.0985, 0.8522], ["O", 0.5082, 0.5739, 0.8104], ["O", 0.5624, 0.6554, 0.7556], ["O", 0.7207, 0.8521, 0.6317], ["O", 0.1359, 0.8585, 0.9596], ["O", 0.4766, 0.4837, 0.9585], ["O", 0.0626, 0.4617, 0.6858], ["Ge", 0.8064, 0.7221, 0.7157], ["O", 0.1351, 0.1775, 0.8725], ["O", 0.6978, 0.0213, 0.6752], ["O", 0.3938, 0.3422, 0.7728], ["O", 0.8529, 0.3853, 0.9154], ["O", 0.0096, 0.529, 0.9617], ["O", 0.1945, 0.3446, 0.6314], ["O", 0.9663, 0.6469, 0.9101], ["O", 0.6919, 0.0455, 0.8257], ["O", 0.1507, 0.9605, 0.695], ["O", 0.1359, 0.7865, 0.8423], ["Ge", 0.629, 0.8248, 0.7698], ["O", 0.9723, 0.2211, 0.8376], ["O", 0.4048, 0.1449, 0.9665], ["O", 0.1325, 0.3002, 0.7208], ["O", 0.6909, 0.5471, 0.7215], ["O", 0.7762, 0.1696, 0.8809], ["Ta", 0.2283, 0.6171, 0.666], ["O", 0.529, 0.7716, 0.8486], ["Ta", 0.5785, 0.0987, 0.6581], ["Ta", 0.8521, 0.0125, 0.6497], ["O", 0.8391, 0.6344, 0.6315], ["O", 0.469, 0.5093, 0.8746], ["O", 0.9607, 0.1447, 0.9149], ["O", 0.939, 0.0421, 0.738], ["O", 0.8456, 0.2132, 0.716], ["Ta", 0.244, 0.9539, 0.8174], ["O", 0.4927, 0.9413, 0.9617], ["O", 0.6061, 0.1949, 0.6931], ["O", 0.5726, 0.2874, 0.7417], ["O", 0.1483, 0.5331, 0.911], ["O", 0.471, 0.6653, 0.9166], ["Ta", 0.4136, 0.5713, 0.8442], ["O", 0.4005, 0.9364, 0.8311], ["O", 0.078, 0.8712, 0.7939], ["O", 0.7276, 0.8215, 0.7083], ["O", 0.3564, 0.0629, 0.7861], ["O", 0.159, 0.8757, 0.6306], ["O", 0.6423, 0.2514, 0.6339], ["Ge", 0.1201, 0.6258, 0.8378], ["Ta", 0.1353, 0.2023, 0.8325], ["Ta", 0.9267, 0.6087, 0.6621], ["O", 0.8423, 0.6689, 0.9644], ["Ge", 0.5155, 0.2358, 0.9397], ["O", 0.0971, 0.5972, 0.8007], ["Ta", 0.2099, 0.0278, 0.6545], ["Ge", 0.146, 0.2034, 0.9083], ["O", 0.3228, 0.5155, 0.6773], ["Ta", 0.4672, 0.4846, 0.9182], ["Ge", 0.0116, 0.3546, 0.7147]]}, "definitions": "The barrier for holes is the channel's valence edge less the insulator's, and that for electrons is the insulator's conduction edge less the channel's. By our own rule, the glass's valence edge passes over one filled level for every 20 anions, which in oxides usually puts it 0.2 to 0.7 eV under the highest, and with nitrogen can put it further. Its conduction edge passes over up to as many empty levels that are spread over fewer than ten atoms.", "run_times": ["r²SCAN and HSE06 on the channel's crystal (4 atoms): 11 s on 16 vCPUs (Intel Xeon).", "melt, quench and vibrations of the glass with PET-MAD, 6 runs (99 atoms): 1,919 to 2,270 s each on 4 vCPUs (AMD EPYC).", "r²SCAN relaxation of the glass in the DFT code, 6 runs (99 atoms): 188 to 647 s each on 16 vCPUs (AMD EPYC, Intel Xeon).", "levels of the glass in the DFT code, once with HSE06 and twice with dielectric-dependent PBE0, 6 runs (99 atoms): 262 to 554 s each on 16 vCPUs (AMD EPYC, Intel Xeon).", "melt and quench of the insulator on the channel with PET-MAD, 10 runs (286 atoms): 728 to 1,750 s each on 16 vCPUs (AMD EPYC, Intel Xeon).", "r²SCAN relaxation of the stack in the DFT code, 10 runs (376 atoms): 427 to 840 s each on 16 vCPUs (AMD EPYC, Intel Xeon)."]}